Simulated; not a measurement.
{"formula": "CdVF6", "space_group": "P-1", "property": "magnetic ground state among collinear orders", "method": {"name": "r²SCAN+U (U = 1 eV on V)", "program": "dft", "known_error": "On oxides and halides with a U in our tests, it told rightly whether a magnet has a net moment or is an antiferromagnet in 158 of 184, missed measured ordered moments by 0.3 μB on average, and gave an order to 10 of 11 that really have none. Its competing phases and elements may have used any of our builds. Put on one zero, their energies agreed within 0.13 meV per atom in nine of ten, but about one magnetic run in fifty ended in another state."}, "notes": ["The moments are spins alone, and a site's is that within a sphere whose radius is about 0.4 of its atom's shortest bond.", "The crystal's structure is within 0.1 Å of space group R-3.", "In our tests on five chlorides and bromides, the gap in r²SCAN with a U was up to 1.5 eV too narrow. We have tested no fluoride, whose gap may be several eV too narrow.", "A U can give moments to a compound with one d electron that really has none, as it does the metal SrVO₃, and VO₂, whose ions really pair.", "With a U, an order of the d orbitals can distort a crystal far more than it really does."], "caution": "Some of these results are doubtful; see the notes after them.", "values": {"magnetic_order": "ferromagnetic", "kind_of_order_is_decided_in_this_method": false, "net_moment_μB_per_formula_unit": 1.0, "magnetisation_T": 0.11, "site_moments_μB": {"V": 0.79}, "list_of_orders": [{"order": "parallel spins", "energy_meV_per_magnetic_atom": 0}, {"order": "spins opposed in none of the V–V pairs at 5.13 Å, all at 5.15 Å, half at 5.62 Å and none at 5.66 Å", "energy_meV_per_magnetic_atom": 0.0}, {"order": "spins opposed in none of the V–V pairs at 5.13 Å, all at 5.15 Å, half at 5.62 Å and all at 5.66 Å", "energy_meV_per_magnetic_atom": 0.1}, {"order": "spins opposed in all of the V–V pairs at 5.13 Å, none at 5.15 Å, none at 5.62 Å and all at 5.66 Å", "energy_meV_per_magnetic_atom": 0.1}]}, "structure": {"cell": {"a": 5.131, "b": 5.152, "c": 5.615, "alpha": 62.72, "beta": 63.32, "gamma": 60.47}, "sites": [["Cd", "1a", 0, 0, 0], ["V", "1h", 0.5, 0.5, 0.5], ["F", "2i", 0.139, 0.417, 0.7216], ["F", "2i", 0.2793, 0.8667, 0.2703], ["F", "2i", 0.4103, 0.7157, 0.7288]], "relaxed_in": "r²SCAN+U (U = 1 eV on V)", "starting_structure": "a calculated one, made by putting other elements into a structure from the Materials Project or the Crystallography Open Database and relaxing it with the learned potential PET-OMat"}, "ground_state": {"method": "r²SCAN+U", "program": "dft", "energy_above_hull_meV_per_atom": 0}, "notes_on_the_results": {"notes": ["By their coarse meshes of k-points, the list's energies can be several meV off.", "The lowest orders that were compared lie within 1 meV per magnetic atom of each other, so in this method the crystal would order only below about 10 K, if at all, unless other pairs of spins couple more strongly.", "The crystal's relaxation began in space group R-3 with 8 atoms in the primitive cell, and didn't keep that symmetry.", "The magnetic order is undecided, since the lowest states are too close to rank with confidence. One of them has opposed spins and no net moment, and the values are for another.", "This is the lowest state found from nine collinear starts. The list's distances and energies, per V, are from rougher runs with fewer k-points, on the structure relaxed from parallel spins. With the full k-points, and relaxed only where that promised a gain, the best other state lies within 0.1 meV per V of it. The gap depends on the order: in r²SCAN+U and on the same k-points, another state, with opposed spins and no net moment, has a gap that is 0.12 eV wider. The list leaves out further states, from +0.2 up.", "The electrons with a U may settle in several states, and this is the lowest that a search found in this cell. The orbitals with a U have less symmetry than the starting structure, and the atoms were free to follow. A run that starts from free atoms' orbitals, with high parallel spins, ends instead in a metal. That lies 41 meV per atom above the lowest state that a search of the orbitals finds, with both on a starting guess that a learned potential had relaxed and DFT hadn't."]}}